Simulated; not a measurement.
{"formula": "KHoW2O8", "space_group": "C2/c", "property": "orbital make-up of the electronic states", "method": {"name": "r²SCAN, with Löwdin's projections of the states", "program": "our DFT code", "known_error": "In our tests on 61 crystals, our DFT code and VASP agreed within 0.05 eV on a centre and 1 point on a share nine times in ten, but another choice of orbitals often changes a share by 10 to 60% of itself, and typically moves a centre by 0.1 eV, or by 0.3 for an early metal's d and 0.7 for a metal's p."}, "notes": ["Our DFT code projects the states on free atoms' orbitals, made orthogonal by Löwdin's method, and our own script averages over energy, so counts and shares are approximate.", "A shell's centre is the mean energy of the middle 80% of its filled states, over all its element's atoms, and its marks are the means around their 10% and 90% points. Its count includes its share of the bonds, so a formally empty shell has one too.", "What a shell has below the lowest energy that is counted, as in the 2s bands of N, O and F, is left out, so its count can be short.", "Energies are from the valence-band top, and states are counted down to −12 eV, or −17 for K 3p. A shell may have gaps between its marks, so its centre is a mean and needn't be a level. Weight in a distant band can pull a mark far out, and the centre too.", "The shares of the highest filled and the lowest empty state are means over any states that are degenerate with them. Those within 0.3 eV can differ, since a flatter band nearby can outweigh that state.", "The rest of the states lies in shells that aren't named, such as most elements' outer s, or in no orbital, as between the atoms. Most metals' empty p shells aren't projected on, so their neighbours' counts and shares take in part of that weight.", "The d shell of Ho is wide enough to take in part of the neighbours' states, so its weight in the filled states can be too high.", "These states are calculated without spin–orbit coupling, which would split W 5d.", "The remaining notes are on the crystal's structure and ground state.", "Ho is calculated as trivalent, with its 4f electrons held in the core, so their moment and levels are left out. Its PAW file is pslibrary's, regenerated with an added f projector that was set by agreement with VASP.", "The gap in r²SCAN is usually too narrow, but the 4f levels that are left out, above all Pr's and Tb's, can really lie inside a wide gap, and make the real one narrower still.", "The ground state's values with spin–orbit coupling are our DFT code's without it, plus the changes that VASP finds in r²SCAN, since our DFT code can't add it with our PAW files that hold 4f electrons in the core."], "structure": {"cell": {"a": 10.626, "b": 10.318, "c": 7.532, "beta": 130.8}, "sites": [["K", "4e", 0, 0.2006, 0.25], ["Ho", "4e", 0, 0.7721, 0.25], ["W", "8f", 0.1971, 0.5005, 0.7362], ["O", "8f", 0.0235, 0.3914, 0.9701], ["O", "8f", 0.1252, 0.0816, 0.6883], ["O", "8f", 0.1916, 0.4238, 0.444], ["O", "8f", 0.2248, 0.1579, 0.1243]], "relaxed_in": "r²SCAN", "starting_structure": "a calculated one from the Materials Project"}, "values": {"filled_shells": {"K 3p": {"electrons_per_atom": 6.0, "centre_eV": -10.9, "lower_mark_eV": -11.0, "upper_mark_eV": -10.8}, "Ho 5d": {"electrons_per_atom": 1.1, "centre_eV": -2.67, "lower_mark_eV": -4.8, "upper_mark_eV": -0.7}, "W 5d": {"electrons_per_atom": 3.1, "centre_eV": -3.78, "lower_mark_eV": -5.0, "upper_mark_eV": -1.9}, "O 2p": {"electrons_per_atom": 4.8, "centre_eV": -2.03, "lower_mark_eV": -4.6, "upper_mark_eV": -0.3}}, "shares_within_0.3_eV_of_the_valence_band_top_percent": {"O 2p": 97, "W 5d": 1, "Ho 5d": 1, "the rest": 2}, "shares_within_0.3_eV_of_the_conduction_band_bottom_percent": {"W 5d": 64, "O 2p": 27, "Ho 5d": 6, "the rest": 4}, "shares_of_the_highest_filled_state_percent": {"O 2p": 97, "Ho 5d": 1, "the rest": 2}, "shares_of_the_lowest_empty_state_percent": {"W 5d": 64, "O 2p": 27, "Ho 5d": 7, "the rest": 2}}, "ground_state": {"method": "r²SCAN", "program": "our DFT code", "energy_above_hull_meV_per_atom": 0, "magnetic_order_without_4f_moments": "none"}, "notes_on_the_results": {"notes": ["The highest energy at which K 3p holds most of the states is −10.83 eV, and the next band begins 5.45 eV above that."]}, "run_times": {"this_property": ["Our DFT code, r²SCAN single point with density of states (24 atoms, 80 k-points, 810-point k-mesh for the density of states): 54 s on 16 vCPUs (AMD EPYC)."]}}